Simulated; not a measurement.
{"property": "adsorption energy", "adsorbate": "O3", "adsorbate_name": "ozone", "adsorbate_formula": "O3", "surface": "bare β-Mo₂N(001)", "series": ["Adsorption of oxidants on bare β-Mo₂N(001), changing the oxidant", "Adsorption of O3 on the bare (100) faces of cubic nitrides and carbides, changing the compound"], "definition": "The energy of the slab with one adsorbate, less those of the relaxed clean slab and the free adsorbate, so that a negative one means binding. It has no zero-point, thermal or spin–orbit term.", "method": "Plane-wave PAW DFT, with a dipole correction and Gaussian smearing of 0.2 eV, extrapolated to none. r²SCAN+rVV10 relaxed the slabs at a cutoff of 570 eV with a shifted 2×2 mesh, and their energies are single points with a Γ-centred 3×3 mesh. rev-vdW-DF2 and vdW-DF2 each relaxed the lowest structure and its references again, with no search of its own (so a looser form may be lower in it) and with the slab scaled to its own lattice, at 510 eV (570 for vdW-DF2). The free adsorbate is in a box, at Γ with 0.01 eV of smearing. The DFT code's cutoffs are the middle of a smooth edge, and its single points have its search for lower electronic states. The slab's runs have no spin, though r²SCAN+rVV10 would lower the clean one's free energy at this smearing by 0.04 eV by making it magnetic, which is probably an artefact.", "slab": "The slab was cut from the bulk crystal, with 4 atomic layers. The lowest 2 are held at the bulk's places. The best arrangements from annealing with the learned potential PET-MAD-S were at most 0.01 eV lower in DFT. Its cell has 64 Mo and 32 N, and one adsorbate on one side, which is 0.69 per nm².", "search": "The learned potential PET-MAD with D3 and another learned potential proposed poses from 208 starts and 24 further moves. DFT took a few steps in 9 trials, and went on to relax 2. The search was for the whole molecule, and didn't look for its reactions, whose products may lie much lower. Starts were put in contact, so a barrier may lie between the gas and a structure here.", "known_errors": "Against 5 measured energies of small molecules on RuO₂, IrO₂ and TiN, r²SCAN+rVV10 failed our check. It missed them by 0.47 eV on average (41% of their mean), mostly binding too strongly. The other methods' errors in the energies were 31% in rev-vdW-DF2, 17% in vdW-DF2 and 36% in RPBE. Against the RPA on its own structures, on Cu, Ru, Mo and TiN, r²SCAN+rVV10 bound molecules more strongly by 0.42 eV on average (44%, in 38 cases), and atoms and radicals by 0.45 eV (12%, in 17). rev-vdW-DF2 did so by 21% and 13%. In 70 random cases, two searches that were at least as thorough as this one differed by over 0.05 eV in five (by up to 1.2 eV, or about 50%), and in a sixth only one of them found a minimum with the molecule whole. So a lower structure is missed in a few per cent or more. In 25 cases, 1.3 to 2 times the area moved the energy by 0.02 eV on average (1%), and 0.19 at most. On ten metallic faces two more held layers moved CO's and O's energies by 0.06 eV on average (2%), and by 0.13 at most.", "notes": ["The energies here count from a higher, metastable form."], "adsorption_energy_eV": {"r²SCAN+rVV10": -5.32, "rev-vdW-DF2": -4.84, "vdW-DF2": -4.91}, "agreement": "The 3 functionals agree on the sign. They span 0.48 eV, or 9% of r²SCAN+rVV10's value.", "lower_product_from_another_start": {"about": "So in r²SCAN+rVV10 the whole adsorbate is at best metastable. The barrier to this wasn't calculated and may be high, and other products may lie lower.", "binding": "It is split into 3 × O (bonded to the surface's Mo). Within the adsorbate 2 O–O bonds opened. Within the slab 3 Mo–N bonds opened and 3 Mo–N bonds formed.", "energy_from_the_same_zero_eV": {"r²SCAN+rVV10": -11.73, "rev-vdW-DF2": -10.93, "vdW-DF2": -11.67}}, "log10_of_the_desorption_rate_per_s": {"about": "Only an estimate, which takes the binding energy for the barrier. Its prefactor of 1e16 per second is assumed, and could be off by two or three powers of ten. Each 0.1 eV of error in the energy is about another, and r²SCAN+rVV10 mostly binds too strongly, so the true rate is probably higher, and may lie outside the range. A reaction may come first.", "150 °C": {"r²SCAN+rVV10": -47, "range_over_the_functionals": [-47, -42]}, "300 °C": {"r²SCAN+rVV10": -31, "range_over_the_functionals": [-31, -27]}}, "in_r²SCAN+rVV10": {"geometry": {"about": "A bond here is a distance within 0.4 Å of the sum of two covalent radii, or 0.3 Å with H.", "binding": "2 of its O are each bonded to 2 Mo of the surface.", "bonds_to_the_surface": {"adsorbate O (which had bonds to 1 O) to surface Mo (which had 3 N among its neighbours)": {"ang": [2.13, 2.13], "bond_index_ICOBI": [0.42, 0.42]}, "adsorbate O (which had bonds to 1 O) to surface Mo (which had 2 N among its neighbours)": {"ang": [2.2, 2.21], "bond_index_ICOBI": [0.34, 0.34]}}, "height_of_its_lowest_O_over_the_outermost_Mo_and_N_ang": 1.44, "its_most_changed_bonds_free_and_adsorbed_ang": {"O–O": [[1.257, 1.436], [1.257, 1.436]]}, "largest_move_in_the_slab_but_for_H_ang": {"N": 0.24}, "shortest_distance_to_its_periodic_images_ang": 9.68}, "parts_of_the_energy_eV": {"straining_the_slab": 0.46, "straining_the_adsorbate": 1.29, "joining_the_two_in_those_shapes": -7.07}, "rVV10's_term_within_the_whole_eV": -0.27, "bader_charges_e": {"net_on_the_adsorbate's_atoms": -1.29, "at_its_closest_bonds_before_and_after": {"surface Mo (which had 3 N among its neighbours)": [0.94, 1.15], "adsorbate O (which had bonds to 1 O)": [-0.12, -0.62], "surface Mo (which had 2 N among its neighbours)": [0.62, 0.84]}}, "dipole_of_the_free_adsorbate_debye": 0.65, "work_function_clean_and_covered_eV": [3.79, 4.15], "d_band_centre_of_the_clean_site_from_the_fermi_level_eV": {"Mo": -0.35}, "vibrations": {"about": "Harmonic and unscaled. The slab is fixed but for atoms bonded to the adsorbate (unless 6.5 or more times as heavy as their partner), so some modes are partly the slab's. The zero-point change is with all of it fixed. The adsorbed list has only modes with over 12% of their kinetic energy on the adsorbate. Modes against the surface are rough, and those under 100 cm⁻¹ aren't listed.", "free_per_cm": [1244, 1152, 749], "adsorbed_per_cm": [827, 572, 510, 377, 377, 337, 330, 251, 250, 240, 151, 133, 106], "change_of_zero_point_energy_on_adsorption_eV": 0.03}, "structure": {"about": "In Å, from the slab's nearest atom, with z along the outward normal.", "cell_ang": [[12.014, 0.0, 0.0], [0.0, 12.014, 0.0], [0.0, 0.0, 23.0]], "adsorbate": ["O -2.58 1.50 1.53", "O -1.41 1.48 2.37", "O -0.25 1.45 1.53"], "nearest_atoms_of_the_slab": ["Mo 0.00 0.00 0.00", "Mo -2.82 2.96 0.00", "Mo -2.91 0.07 -0.11", "Mo 0.09 2.88 -0.11", "N 1.70 1.46 0.05", "N -4.53 1.50 0.05", "N -1.44 -1.55 0.30", "N -1.38 4.51 0.30", "Mo -1.41 1.48 -1.83", "N -2.92 2.99 -2.03", "N 0.10 -0.03 -2.03"]}}, "as_the_other_functionals_relaxed_it": {"rev-vdW-DF2": {"lattice_longer_by_percent": 0.3, "bond_from_its_O_to_Mo_ang": 2.13}, "vdW-DF2": {"lattice_longer_by_percent": 2.9, "bond_from_its_O_to_Mo_ang": 2.15}}, "orbital_levels_from_the_vacuum_eV": {"about": "An empty level within 1.2 eV of the vacuum is left out.", "r²SCAN+rVV10": {"free_adsorbate": {"highest_filled": -8.2, "lowest_empty": -6.0}}}, "runs_below": "They are those on the slab with its adsorbate, and any that ran out of memory. The references' had like inputs, and are left out with their warnings. The first steps were stopped after six on purpose, which the DFT code can call a failure.", "run_times": ["relaxations with a learned potential, and not DFT (99 atoms): 25 s on one shared H100.", "search for poses with the learned potential PET-MAD-S 1.6.0 and D3 (99 atoms): 614 s on 16 vCPUs (Intel Xeon).", "r²SCAN+rVV10 first steps from several poses in the DFT code, 3 runs (99 atoms): 340 to 1,522 s each on 8 vCPUs (AMD EPYC, Intel Xeon).", "r²SCAN+rVV10 relaxation, 2 runs (99 atoms): 201 to 1,410 s each on 8 vCPUs (AMD EPYC, Intel Xeon).", "r²SCAN+rVV10 forces at displaced structures, for vibrations, in the DFT code (99 atoms): 5,805 s on 8 vCPUs (Intel Xeon).", "r²SCAN+rVV10 single point, 2 runs (99 atoms): 412 to 427 s each on 16 vCPUs (AMD EPYC).", "rev-vdW-DF2 relaxation, 2 runs (99 atoms): 180 to 422 s each on 8 vCPUs (Intel Xeon).", "rev-vdW-DF2 single point, 2 runs (99 atoms): 54 to 101 s each on 16 vCPUs (AMD EPYC).", "vdW-DF2 relaxation, 2 runs (99 atoms): 222 to 254 s each on 8 vCPUs (AMD EPYC).", "vdW-DF2 single point, 2 runs (99 atoms): 117 to 133 s each on 16 vCPUs (AMD EPYC, Intel Xeon)."]}